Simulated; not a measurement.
{"formula": "LiPbInCl6", "space_group": "P-31c", "property": "refractive index and optical absorption", "method": {"name": "r²SCAN with spin–orbit coupling, by independent particles, with the shift that would give HSE06's gap without the coupling, and without excitons, local fields or phonons", "program": "dft", "known_error": "In our tests it missed 15 measured gaps of compounds of Tl, Pb or Bi by 0.4 eV on average, mostly too low, and eight refractive indices were 4% too high."}, "notes": ["Each transition is smeared by 0.1 eV, which limits how well an onset is placed.", "In our tests on five halides of Tl or Pb, HSE06's gap with the coupling was 0.4 to 1.0 eV narrower than the measured one.", "The remaining notes are on the crystal's structure and ground state.", "Without spin–orbit coupling, the gap in r²SCAN+rVV10 of a halide of Tl or Pb is typically about 10% too narrow.", "With spin–orbit coupling a gap in r²SCAN+rVV10 is usually too narrow, so it needn't be nearer the real one than the gap without."], "values": {"refractive_index_at_long_wavelengths": 1.94, "electronic_permittivity": 3.75, "refractive_index_at_589_nm": 2.0, "birefringence_at_long_wavelengths": 0.0, "birefringence_at_589_nm": 0.001, "abbe_number": 20, "onset_of_direct_absorption_at_1_per_μm_eV": 3.83, "onset_above_band_gap_eV": 0.03, "onset_of_direct_absorption_at_10_per_μm_eV": 4.07, "direct_absorption_at_589_nm_per_μm": 0, "efficiency_of_an_ideal_solar_cell_0.5_μm_thick_by_direct_absorption_percent": 0.2}, "structure": {"cell": {"a": 6.535, "c": 12.336}, "sites": [["Li", "2c", "1/3", "2/3", 0.25], ["Pb", "2b", 0, 0, 0], ["In", "2d", "2/3", "1/3", 0.25], ["Cl", "12i", 0.0016, 0.3643, 0.6337]], "relaxed_in": "r²SCAN+rVV10", "starting_structure": "a calculated one from the Alexandria database"}, "ground_state": {"method": "r²SCAN+rVV10", "program": "dft", "energy_above_hull_meV_per_atom": 20, "magnetic_order": "none"}, "notes_on_the_results": {"notes": ["Every transition is moved up by 0.59 eV, which without the coupling would make the least direct gap 4.25 eV, as in HSE06. The coupling narrows r²SCAN's least direct gap by 0.42 eV, to 3.25 eV, which the shift makes 3.83 eV. It narrows r²SCAN's band gap by 0.30 eV, and the same change turns the 4.11 eV in HSE06 into 3.81 eV.", "The polarisations' onsets lie close together: their spread, from where one reaches 1 per μm to where all do, is 0.05 eV.", "Up to 11 eV, the mean ε₂, smoothed by 0.1 eV, has 5 peaks, of which the lowest in energy and the most prominent are 1.9 at 4.2 eV, 3.4 at 5.4 eV, 3.5 at 6.4 eV and 4.2 at 7.4 eV.", "Without the coupling, by the same functional and shift, absorption would reach 1 per μm at 4.25 eV, which is 0.14 eV above its band gap of 4.11 eV; the index at 589 nm would be 1.97; the Abbe number would be 23.9; a film's efficiency would be 0.0%."]}, "run_times": {"this_property": ["r²SCAN single point, 2 runs (18 atoms): 15 s (32 k-points) and 26 s (108 k-points) on 4 vCPUs (Intel Xeon).", "r²SCAN single point with band energies, 2 runs (18 atoms, 32 k-points): 9 s (bands at 29 k-points) and 12 s (bands at 31 k-points) on 16 vCPUs (Intel Xeon).", "r²SCAN single point with band energies (18 atoms, 32 k-points, bands at 15 k-points): 26 s on 4 vCPUs (Intel Xeon).", "HSE06 single point with band energies (18 atoms, 18 k-points, bands at 4 k-points): 35 s on 16 vCPUs (Intel Xeon).", "r²SCAN+SOC single point with band energies (18 atoms, 32 k-points, with a search for the band edges over many further k-points): 15 s on 16 vCPUs (Intel Xeon).", "r²SCAN+SOC single point with independent-particle optics (18 atoms, 75 k-points, 2,025-point k-mesh for the optics, 310 bands): 17 min on 16 vCPUs (Intel Xeon).", "r²SCAN single point with independent-particle optics (18 atoms, 75 k-points, 2,025-point k-mesh for the optics, 155 bands): 94 s on 16 vCPUs (Intel Xeon).", "r²SCAN single point with independent-particle optics (18 atoms, 48 k-points, 155 bands, k·p interpolation between the k-points): 2.2 min on 4 vCPUs (Intel Xeon).", "Together these used 5.4 vCPU-hours."]}}